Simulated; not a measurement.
{"formula": "Y2Ni6B", "space_group": "R-3m", "property": "Bader charges", "method": {"name": "r²SCAN, with Bader's analysis of the density", "program": "our DFT code", "known_error": "In our tests on over 100 crystals, our DFT code's and VASP's mean charges of an element differed by 0.01 e in the median, and by about 0.3 e at most, in perchlorates, where our DFT code's match a calculation with all the electrons."}, "notes": ["A Bader charge is not an oxidation state: in a salt it's usually smaller, and in an alloy it also counts how the atoms share the space.", "Our own script averages the atoms' charges, and gives any maximum of the density on a bond between two like atoms of a non-metal or metalloid to those atoms.", "Electrons between the atoms, as in an electride, count as an atom's unless the density has a maximum there."], "structure": {"cell": {"a": 5.391, "c": 13.979}, "sites": [["Y", "6c", 0, 0, 0.2567], ["Ni", "18h", 0.1635, 0.8365, 0.5753], ["B", "3a", 0, 0, 0]], "relaxed_in": "r²SCAN", "starting_structure": "a calculated one from the Alexandria database"}, "values": {"mean_charges_e": {"Y": 1.6, "Ni": -0.46, "B": -0.46}, "mean_basin_volumes_Å3": {"Y": 13.0, "Ni": 13.8, "B": 8.6}}, "ground_state": {"method": "r²SCAN", "program": "our DFT code", "energy_above_hull_meV_per_atom": 79, "magnetic_order": "none"}, "run_times": {"this_property": ["Our DFT code, r²SCAN single point with Bader charges (9 atoms, 9×9×9 k-mesh): 39 s on 4 vCPUs (Intel Xeon)."]}}